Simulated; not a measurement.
{"formula": "LiMgPS4", "space_group": "I-4", "property": "effective masses", "method": {"name": "r²SCAN without spin–orbit coupling or phonons, as the bare bands' conductivity masses, averaged over each edge's carriers at 300 K", "program": "The DFT code and BoltzTraP2 26.3.1", "known_error": "In our tests against HSE06 with spin–orbit coupling, r²SCAN's mean masses were 8% off for the electrons of 12 semiconductors and 13% off for the holes of nine, which were mostly too light."}, "notes": ["A carrier's mass is the harmonic mean over directions.", "The distance to the next band is the least at one k-point, among the states within 0.1 eV of the edge.", "Coordinates of k are in the reciprocal axes of the conventional cell.", "The remaining notes are on the crystal's structure and ground state.", "The gap in r²SCAN is typically 20 to 30% too narrow, by our tests."], "caution": "The crystal's structure or ground state is in some doubt; see the notes after the results.", "structure": {"cell": {"a": 5.999, "c": 8.88}, "sites": [["Li", "2a", 0, 0, 0], ["Mg", "2b", 0, 0, 0.5], ["P", "2c", 0, 0.5, 0.25], ["S", "8g", 0.2055, 0.2907, 0.1318]], "relaxed_in": "r²SCAN", "starting_structure": "a calculated one, made by putting other elements into a structure from the Materials Project or the Crystallography Open Database and relaxing it with the learned potential PET-OMat"}, "values": {"electron_mass_mₑ": 0.92, "electron_masses_by_direction_mₑ": {"in the ab plane": 1.2, "along c": 0.64}, "electron_density_of_states_mass_mₑ": 0.93, "effective_density_of_conduction_states_at_300_K_per_cm3": 2.3e+19, "conduction_bottom_at": "zone-boundary point k = (0, 0, 1)", "distance_to_the_next_conduction_band_eV": 1.26, "hole_mass_mₑ": 1.9, "hole_masses_by_direction_mₑ": {"in the ab plane": 1.9, "along c": 1.9}, "hole_density_of_states_mass_mₑ": 3.1, "effective_density_of_valence_states_at_300_K_per_cm3": 1.4e+20, "valence_top_at": "zone-boundary point k = (0.5, 0.5, 0)", "distance_to_the_next_valence_band_eV": 0.22}, "ground_state": {"method": "r²SCAN", "program": "dft", "energy_above_hull_meV_per_atom": 18, "magnetic_order": "none"}, "notes_on_the_results": {"notes": ["The remaining notes are on the crystal's structure and ground state.", "Another structure of this formula, one built by analogy with a form of LiMgPO₄, in space group Pnma, lies 13 meV per atom below the crystal."]}, "run_times": {"this_property": ["r²SCAN single point with band energies (7 atoms, 4×4×4 k-mesh, bands at 48 k-points): 7 s on 4 vCPUs (Intel Xeon).", "r²SCAN single point with band energies, 4 runs (7 atoms, 4×4×4 k-mesh): from 6 s (bands at 283 k-points) to 11 s (bands at 320 k-points) on 16 vCPUs (Intel Xeon), summing to 38 s.", "BoltzTraP2, band interpolation and Boltzmann transport (7 atoms, 3 bands, 548 irreducible k-points): 6 s on 4 vCPUs (Intel Xeon).", "Together these used 11 vCPU-minutes."]}}